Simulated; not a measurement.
{"step": "AlH2Cl* → AlHCl* + H*", "face": "W(110)", "about": "Part of a network of reactions for the thermal atomic layer deposition of W on itself. The slab was cut from the crystal at rev-vdW-DF2's lattice (a = 3.172 Å), and is 6.7 Å thick, with its lowest 50% of atoms held. In rev-vdW-DF2's tests of this slab with Cl, CO and an adatom, a finer k-mesh than the energies' moved an energy of adsorption by up to 0.04 eV (2.1%), a wider cell (where the site was the same) by 0.010 eV (0.5%), and more held layers by 0.02 eV (0.8%), where the percentages are of those energies' mean size.", "method": "Plane-wave PAW DFT in our DFT code. rev-vdW-DF2 made the structures and vibrations, from starts that learned potentials proposed, and r²SCAN+rVV10, optB88-vdW and RPBE are single points on those structures. optB88-vdW is close kin to rev-vdW-DF2, so their agreement shows little, and RPBE has no dispersion, so it binds large fragments too weakly. A star marks what is adsorbed. Each fragment is alone in its cell on a clean face, where a film that grows is crowded and rough. Energies are electronic, with no zero-point energy unless they say so. The slab is W64, with its lowest 32 atoms held, in a cell of 1.14 nm² by 25 Å, with a dipole correction. Its k-mesh is 3×3 for structures and 3×3 for energies, which are extrapolated from a Gaussian smearing of 0.2 eV. Each energy had a search for lower electronic states. rev-vdW-DF2's also tested for a magnet, and the other methods have spin only where it found one. Wavenumbers are with the slab held still, so by the reduced mass the stretch of a bond to one of its atoms is too low, by up to about half where that atom is much the lighter. Reactants and products are each at their lowest found, and apart, from runs that aren't among those timed here. Free molecules and solids were relaxed in rev-vdW-DF2 too, in cells and meshes of their own, and each method has one cutoff for them and the slab. Atoms count as bonded within 1.22 times the sum of their covalent radii plus 0.1 Å, and hollows of different stacking aren't told apart.", "search": "The learned potential PET-MAD began 18 scans and 40 guesses with the bonds half made, and refined the lowest, which it also tried at 24 other places. Another learned potential climbed from 32 copies of the lowest tops. DFT tried 3 of the lowest paths, and a lower one may exist. Moves between sites and conformers are taken to be faster than the step. One calculator jumped between all these structures, which is the likely cause of any warning on its trajectory's energy.", "known_errors": ["Against 15 barriers of small molecules on Ru, Rh, Ir and NiAl, derived from measurements (three are those of functionals that match molecular beams, one of them RPBE), the mean absolute error was 0.41 eV (46% of the mean size) in rev-vdW-DF2, 0.50 (55%) in r²SCAN+rVV10, 0.35 (39%) in optB88-vdW and 0.16 (18%) in RPBE. On average rev-vdW-DF2 put the 7 from the gas 0.56 eV (77%) too low, the 5 splittings on the surface 0.29 eV (31%) too low and the 3 recombinations 0.28 eV (22%) too high. In rev-vdW-DF2, 29 differences between them of over 0.2 eV (0.87 on average) were 58% off, and 86% had the right sign. So rev-vdW-DF2 missed our pass mark (0.2 eV and 25%, with differences under 50% off and 85% right in sign). RPBE met it. Trends between faces are barely tested. No measured case had a halogen, a precursor or a large ligand, or was on Mo or a silicide.", "In all 26 whole reactions that were checked against tabulated enthalpies (of metal halides, carbonyls and RuO₄), all four methods put the way from the gaseous precursor to the film too far uphill, by a mean 1.6 to 1.9 eV a molecule (47% to 57% of the mean size). Their spread doesn't show this error, and how it's shared among the steps is unknown.", "A random 162 steps were searched again on PET-MAD alone, about three times as hard and from another seed. In rev-vdW-DF2 its top was over 0.1 eV lower (about 14% of a typical barrier) in 24, and that much higher in 11. Only 10 of the lower ones were converged saddles that lead to the products, and those were at most 0.5 eV lower.", "As a test of the program alone, VASP made r²SCAN+rVV10 single points on the same structures for 1099 steps of smaller fragments without spin. Its barriers differed from our DFT code's by a mean 0.004 eV (0.6% of their mean size), and by at most 0.03."], "outcome": "The top is a saddle that was converged on DFT's forces, with a negative curvature along its mode. DFT relaxations from its two sides gave the structures before and after it. Those could stop at 0.05 eV/Å, so either may be a shelf and no true minimum.", "top_above_the_reactants_eV": {"rev-vdW-DF2": 0.02, "r²SCAN+rVV10": 0.01, "optB88-vdW": 0.03, "RPBE": 0.03, "range": "0.02 eV, of values near zero (0.02 eV without RPBE)"}, "top_above_the_free_molecule_eV": {"rev-vdW-DF2": -3.35, "r²SCAN+rVV10": -3.85, "optB88-vdW": -3.22, "RPBE": -2.87, "range": "0.98 eV, 29% of their mean size (0.63 eV without RPBE)", "signs": "agree"}, "reaction_energy_eV": {"rev-vdW-DF2": -0.17, "r²SCAN+rVV10": -0.23, "optB88-vdW": -0.14, "RPBE": -0.18, "range": "0.09 eV, 50% of their mean size (0.09 eV without RPBE)", "signs": "agree"}, "rates": {"about": "By transition-state theory, at kT/h over the highest in free energy of the top and the two sides, with no tunnelling, diffusion or count of equivalent paths. Where two fragments meet, a constant is per site, and is to be multiplied by both coverages. The adsorbate's atoms vibrate harmonically on a rigid slab, with imaginary modes and those under 50 cm⁻¹ raised to that, which understates the entropy of what is loosely bound.", "°C": [200, 300, 400], "forward": {"rev-vdW-DF2_zero_point_change_to_the_top_eV": -0.04, "rev-vdW-DF2_prefactor_over_the_top_at_300_°C_per_s": "6.2e+12", "log10_rate_constant_per_s": {"rev-vdW-DF2": [12.9, 12.9, 12.9], "r²SCAN+rVV10": [13.0, 13.0, 13.0], "optB88-vdW": [12.8, 12.8, 12.8], "RPBE": [12.8, 12.9, 12.9], "range": [0.2, 0.2, 0.2], "range_without_RPBE": [0.2, 0.2, 0.2]}}, "backward": {"rev-vdW-DF2_zero_point_change_to_the_top_eV": -0.03, "rev-vdW-DF2_prefactor_over_the_top_at_300_°C_per_s": "5.7e+12", "log10_rate_constant_per_s": {"rev-vdW-DF2": [11.0, 11.3, 11.6], "r²SCAN+rVV10": [10.5, 10.9, 11.2], "optB88-vdW": [11.2, 11.5, 11.7], "RPBE": [10.8, 11.2, 11.5], "range": [0.7, 0.6, 0.5], "range_without_RPBE": [0.7, 0.6, 0.5]}}, "from_the_gas": {"about": "Of an ideal gas that is trapped at every collision, and then either leaves or takes this step, on 15 sites a nm².", "collisions_per_site_and_s_at_10_Pa": [10000.0, 9100.0, 8400.0], "log10_chance_per_collision": {"rev-vdW-DF2": [0.0, 0.0, 0.0], "r²SCAN+rVV10": [0.0, 0.0, 0.0], "optB88-vdW": [0.0, 0.0, 0.0], "RPBE": [0.0, 0.0, 0.0], "range": [0.0, 0.0, 0.0], "range_without_RPBE": [0.0, 0.0, 0.0]}}}, "in_rev-vdW-DF2": {"apart": {"AlH2Cl*": "Al to 3 W; H to 1 W (×2)", "AlHCl*": "Al to 4 W; H to 1 W", "H*": "H to 3 W"}, "along_the_path": {"before": {"eV_against_the_top_on_the_structures_mesh": -0.02, "parting_Al1–H3_Å": 1.83, "bonded": "Al to 3 W; H to 1 W (×2)"}, "top": {"eV_against_the_top_on_the_structures_mesh": 0.0, "parting_Al1–H3_Å": 1.91, "bonded": "Al to 3 W; H to 1 W (×2)"}, "after": {"eV_against_the_top_on_the_structures_mesh": -0.1, "parting_Al1–H3_Å": 2.76, "bonded": "Al to 3 W; H to 3 W; H to 1 W"}}, "at_the_top": {"bonds_to_the_slab_Å": {"Al1–W(s)": [2.66, 2.67, 2.78], "H3–W(s)": [1.85], "H4–W(s)": [1.83]}, "own_bonds_Å": {"Al1–Cl2": 2.1, "Al1–H3": 1.91, "Al1–H4": 1.82}, "bader_charge_e": -0.27, "bader_charges_e": {"Al1": 1.7, "Cl2": -0.8, "H3": -0.57, "H4": -0.6}, "work_function_eV": {"clean": 5.02, "with_it": 5.38}, "d_band_centre_of_the_bonded_atoms_when_clean_eV": 0.0, "largest_move_of_a_slab_atom_Å": 0.06, "wavenumbers_cm-1": "220i 45 62 148 194 211 334 552 736 1004 1504 1544", "structure_Å": "Al1 0.00 0.00 2.14; Cl2 -0.02 0.13 4.24; H3 1.82 0.32 1.65; H4 -0.17 -1.78 1.82; W(s) -0.58 -1.55 0.05; W(s) -1.48 1.07 0.04; W(s) 1.28 1.07 0.05"}}, "notes": ["No barrier was sought between the gas and its adsorbed state."], "run_times": ["a search for a fragment's poses with the learned potential PET-MAD (68 atoms): 119 s on 16 vCPUs (AMD EPYC).", "a search for a step's saddles with the learned potential PET-MAD (68 atoms): 330 s on 16 vCPUs (AMD EPYC).", "rev-vdW-DF2 search for a saddle and its ends in our DFT code, with the learned potential PET-MAD choosing the steps, 2 runs (68 atoms): 352 to 2,290 s each on 16 vCPUs (AMD EPYC, Intel Xeon).", "rev-vdW-DF2 relaxation of a slab in our DFT code (64 atoms): 78 s on 16 vCPUs (Intel Xeon).", "rev-vdW-DF2 single point on a slab in our DFT code, with a search for lower electronic states, 3 runs (64 to 68 atoms): 122 to 439 s each on 16 vCPUs (AMD EPYC, Intel Xeon).", "r²SCAN+rVV10 single point on a slab in our DFT code, with a search for lower electronic states, 2 runs (64 to 68 atoms): 151 to 261 s each on 16 vCPUs (AMD EPYC, Intel Xeon).", "optB88-vdW single point on a slab in our DFT code, with a search for lower electronic states, 2 runs (64 to 68 atoms): 45 to 126 s each on 16 vCPUs (AMD EPYC, Intel Xeon).", "RPBE single point on a slab in our DFT code, with a search for lower electronic states, 2 runs (64 to 68 atoms): 29 to 46 s each on 16 vCPUs (AMD EPYC, Intel Xeon).", "searches for saddles and their ends with a learned potential, and not DFT (68 atoms): 16 s on one shared H100.", "rev-vdW-DF2 force constants of an adsorbate by finite differences in our DFT code (68 atoms): 1,978 s on 16 vCPUs (Intel Xeon)."]}